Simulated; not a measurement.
{"formula": "ScPt5", "space_group": "C2/m", "property": "relaxed structure and formation energy", "method": {"name": "r²SCAN", "program": "our DFT code", "known_error": "On alloys and other crystals with few anions or none in our tests, it missed measured formation enthalpies by 0.05 eV per atom and volumes by 1.5% on average. Its competing phases and elements may have used any of our builds. Put on one zero, their energies agreed within 0.13 meV per atom in nine of ten, but about one magnetic run in fifty ended in another state."}, "notes": ["A learned potential took the relaxation's first steps, and DFT finished it. No distortion of lower symmetry was looked for, except any that an order of spins or orbitals brings, so the crystal may be unstable against one.", "The values with spin–orbit coupling rest on a further run, with no atom moved. All the others leave it out. In our tests on six compounds, our DFT code and VASP differed by 0.01 eV per atom on average in the coupling's effect on the formation energy.", "The hull is built from a list of measured and predicted phases of these elements, in the same method. Most of those were relaxed by a learned potential and then loosely by DFT, which in a few left the potential's cell as it was.", "In our tests the cohesive energies of 22 transition metals missed by 0.4 eV per atom on average, and a compound carries its elements' errors in proportion.", "The states at the Fermi level are averaged over about 0.1 eV.", "A label such as Pt1 counts that element's sites, in the structure's order.", "The formation energy is relative to hcp Sc (ferromagnetic in r²SCAN, unlike the real metal; the moments lower that metal by about 40 meV per Sc atom) and fcc Pt."], "values": {"formation_energy_eV_per_atom": -0.707, "energy_above_hull_meV_per_atom": 51, "cohesive_energy_eV_per_atom": 6.11, "band_gap_eV": 0.0, "states_at_fermi_level_per_eV_per_atom": 0.83, "unenhanced_sommerfeld_coefficient_mJ_per_K2_per_mol_of_atoms": 1.96, "density_g_per_cm3": 18.01, "volume_Å3_per_atom": 15.68, "magnetic_order": "none", "formation_energy_with_spin_orbit_eV_per_atom": -0.681, "band_gap_with_spin_orbit_eV": 0.0, "states_at_fermi_level_with_spin_orbit_per_eV_per_atom": 0.79, "dimensions_of_bonding": 3, "is_polar": false, "nearest_neighbours_Å": {"Pt–Pt": 2.78, "Sc–Pt": 2.79}, "neighbours": {"Sc": "12 Pt (6 at 2.79, 2 at 2.82 and 4 at 2.83 Å) [cuboctahedron]", "Pt1": "2 Sc at 2.79 Å and 10 Pt (4 at 2.80, 4 at 2.81 and 2 at 2.85 Å) [cuboctahedron]", "Pt2": "9 Pt at 2.78 to 2.84 Å and 3 Sc (1 at 2.82 and 2 at 2.83 Å) [cuboctahedron]", "Pt3": "10 Pt at 2.78 to 2.86 Å and 2 Sc at 2.79 Å [cuboctahedron]"}, "shortest_distances_of_other_pairs_Å": {"Sc–Sc": 3.98}, "lowest_mixture_of_other_formulas": [{"formula": "ScPt8", "space_group": "I4/mmm", "share_of_atoms": 0.6, "formation_energy_eV_per_atom": -0.518, "structure_is_from": "OQMD"}, {"formula": "ScPt3", "space_group": "Pm-3m", "share_of_atoms": 0.4, "formation_energy_eV_per_atom": -1.119, "structure_is_from": "the Materials Project"}], "energy_above_that_mixture_meV_per_atom": 51}, "structure": {"cell": {"a": 8.915, "b": 3.976, "c": 5.583, "beta": 108.02}, "sites": [["Sc", "2a", 0, 0, 0], ["Pt", "2c", 0, 0, 0.5], ["Pt", "4i", 0.3326, 0, 0.1719], ["Pt", "4i", 0.3366, 0, 0.6726]], "relaxed_in": "r²SCAN", "before_relaxation": {"source": "a calculated one from the Alexandria database", "space_group": "C2/m", "cell": {"a": 8.971, "b": 3.997, "c": 5.643, "beta": 107.95}, "sites": [["Sc", "2a", 0, 0, 0], ["Pt", "2c", 0, 0, 0.5], ["Pt", "4i", 0.3324, 0, 0.1717], ["Pt", "4i", 0.3368, 0, 0.6728]]}}, "notes_on_the_results": {"notes": ["Another structure of this formula, one from Alexandria in space group Cmmm, lies 45 meV per atom below the crystal. That structure has a formation energy of −0.752 eV per atom and 15.7 Å³ per atom, and is listed with 6 atoms in its primitive cell. On its own mesh of k-points, that structure's gap is zero in r²SCAN.", "No lower state came from starting with parallel or opposed spins."]}, "run_times": {"relaxation_and_ground_state": ["The learned potential PET-MAD, first guess at the structure, which DFT may not use (6 atoms): 11 s on 4 vCPUs (Intel Xeon).", "Our DFT code, r²SCAN single point, 19 runs (6 atoms): from 13 s (405 k-points, light settings) to 42 s (405 k-points, spin-polarised, light settings) on 4 vCPUs (Intel Xeon), summing to 8.3 min.", "Our DFT code, r²SCAN relaxation, 2 runs (6 atoms): 5 s (450 k-points, 5 steps) and 24 s (972 k-points, 4 steps) on 16 vCPUs.", "Our DFT code, r²SCAN single point with band energies (6 atoms, 480 k-points, bands at 596 k-points): 6 s on 16 vCPUs (AMD EPYC).", "Our DFT code, r²SCAN single point with density of states (6 atoms, 240 k-points, 1,920-point k-mesh for the density of states): 5 s on 16 vCPUs (AMD EPYC).", "Our DFT code, r²SCAN+SOC single point with density of states (6 atoms, 240 k-points, 1,920-point k-mesh for the density of states): 17 s on 16 vCPUs (AMD EPYC).", "Together these used 49 vCPU-minutes."]}}